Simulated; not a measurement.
{"formula": "Ta3S2", "space_group": "Aem2", "property": "phonon-limited electrical resistivity", "method": {"name": "An attempt at harmonic phonons and their coupling to the electrons by linear response in r²SCAN, without spin–orbit coupling, and then at the Boltzmann equation, whose result our own script scales to the converged plasma energy", "program": "dft", "known_error": "In our tests it gave 0.35 to 1.6 times the measured resistivities of 37 compounds, and typically 0.85 times. Those runs had passed the checks that this one failed."}, "notes": ["The DFT code relaxed the crystal again in r²SCAN, where its volume is the same. Linear response gave its harmonic phonons and their coupling to the electrons, on a mesh that stands for a supercell 12 Å wide. The electrons' smearing of 0.4 eV, with which the phonons were calculated, can hide a weak charge-density wave. For the sums over the Fermi surface, the phonons and their coupling were interpolated onto a much denser mesh.", "Spin–orbit coupling is left out, which may matter with Ta."], "caution": "Some of these results are doubtful; see the notes after them.", "values": {"resistivity_300K_microohm_cm": null}, "structure": {"cell": {"a": 7.497, "b": 17.327, "c": 5.645}, "sites": [["Ta", "4c", 0.0055, 0.25, 0], ["Ta", "4c", 0.3423, 0.25, 0.2669], ["Ta", "8d", 0.1045, 0.1082, 0.2517], ["Ta", "8d", 0.2802, 0.1669, 0.7445], ["S", "8d", 0.1717, 0.0412, 0.8773], ["S", "8d", 0.4155, 0.1172, 0.3749]], "relaxed_in": "r²SCAN", "starting_structure": "a measured one from the Crystallography Open Database"}, "ground_state": {"method": "r²SCAN", "program": "dft", "energy_above_hull_meV_per_atom": 0, "magnetic_order": "none"}, "notes_on_the_results": {"notes": ["No value is given. It is a semimetal or a poor metal, with a plasma energy of 0.5 eV in r²SCAN, whose few carriers depend too much on the functional and the mesh.", "Its Fermi surface has features that are too fine for the mesh. The run's numbers follow all the same. They may be far off.", "By the Boltzmann equation, phonons give a perfect crystal 208 μΩ cm at 300 K, as the inverse of its mean conductivity. It is 99.4 along a, 2017 along b and 257 along c.", "Carriers, in r²SCAN: a plasma energy of 0.50 eV, 0.08 states per eV per atom at the Fermi level, and a root mean square speed of 0.15 × 10⁶ m/s. The plasma energy is a root mean square over directions. It is 0.647 along a, 0.221 along b and 0.525 along c.", "Scattering: λ = 0.09, and λ_tr = 0.09 with each collision counted by how much it turns the current. Half of λ_tr comes from phonons under 15.0 meV. The lifetime, by Drude's formula, is 95.2 fs.", "In μΩ cm, the resistivity is 1207 λ_tr over the square of the plasma energy in eV, times 0.96 for how fully 300 K excites the phonons, and times 0.49 for the rest: the current favours the states that scatter least, and the bands change within kT of the Fermi level. With only the temperature and the phonons' excitation changed, as in Ziman's formula, it rises by 0.361% per K at 300 K, and falls to 34.3 μΩ cm at 77 K, where that formula errs high. Half of the resistivity at 77 K comes from phonons under 14.1 meV.", "The mean free path, weighted by the current, is 10.6 nm. A square wire 8 nm wide along a, the best of three directions at right angles, would have 169 μΩ cm, if its walls scatter every electron diffusely. That isn't converged, so it isn't among the values.", "By Drude's formula, the resistivity is scaled from the plasma energy on the Fermi surface's mesh to the converged one. The mean free path isn't scaled, and its change with the mesh isn't given. With an eighth of the points on the mesh for the Fermi surface, the resistivity comes out 44% higher, and changes by up to 72% along single directions, and the wire's differs by 42%. The density of states on the mesh for the Fermi surface is 5% below the converged one, so λ is probably about as much too low. The figure that is given for the states at the Fermi level is the converged one, and not the mesh's. The phonons' own mesh wasn't refined. At q = (0, 0.5, 0.5), q = (0, 1, 0), q = (0.5, 0.5, 0.5) and q = (0.5, 1, 0) in the reciprocal axes of the cell that is given, where a distortion would double the primitive cell, the phonons are merely interpolated, so an instability there could be missed.", "The remaining notes are on the crystal's structure and ground state.", "The ground state's bands, in r²SCAN, touch or overlap only slightly, and that functional can close a real gap."]}, "run_times": {"this_property": ["r²SCAN single point, 2 runs (20 atoms): 18 s (24 k-points) and 46 s (240 k-points) on 4 vCPUs.", "r²SCAN relaxation (20 atoms, 120 k-points, 4 steps): 4 s on one H100 GPU.", "r²SCAN DFPT electron–phonon coupling with its ground state, Boltzmann resistivity and Eliashberg equations (20 atoms, 162 k-points, 6-point q-mesh, 3,072-point fine k- and q-mesh): 7.3 h on 60 vCPUs (Intel Xeon).", "Together these used 436 vCPU-hours and 4 s of an H100."]}}